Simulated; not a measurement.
{"formula": "Ba2Br3Cl", "space_group": "Pn-3m", "property": "effective masses", "method": {"name": "r²SCAN+rVV10 without spin–orbit coupling or phonons, as the bare bands' conductivity masses, averaged over each edge's carriers at 300 K", "program": "The DFT code and BoltzTraP2 26.3.1", "known_error": "In our tests against HSE06 with spin–orbit coupling, r²SCAN's mean masses were 8% off for the electrons of 12 semiconductors and 13% off for the holes of nine, which were mostly too light."}, "notes": ["The distance to the next band is the least at one k-point, among the states within 0.1 eV of the edge.", "The remaining notes are on the crystal's structure and ground state.", "The gap of a halide in r²SCAN+rVV10 is typically 25 to 35% too narrow, by our tests."], "structure": {"origin_choice": 2, "cell": {"a": 7.579}, "sites": [["Ba", "4b", 0, 0, 0], ["Br", "6d", 0.25, 0.75, 0.75], ["Cl", "2a", 0.25, 0.25, 0.25]], "relaxed_in": "r²SCAN+rVV10", "starting_structure": "a calculated one from the Alexandria database"}, "values": {"electron_mass_mₑ": 0.77, "electron_density_of_states_mass_mₑ": 1.8, "effective_density_of_conduction_states_at_300_K_per_cm3": 6.1e+19, "conduction_bottom_at": "Γ", "distance_to_the_next_conduction_band_eV": 0.0, "hole_mass_mₑ": 1.1, "hole_density_of_states_mass_mₑ": 4.5, "effective_density_of_valence_states_at_300_K_per_cm3": 2.4e+20, "valence_top_at": "Γ", "distance_to_the_next_valence_band_eV": 0.0}, "ground_state": {"method": "r²SCAN+rVV10", "program": "dft", "energy_above_hull_meV_per_atom": 52, "magnetic_order": "none"}, "notes_on_the_results": {"notes": ["Four bands meet at the conduction bottom, to within 5 meV.", "Three bands meet at the valence top, to within 5 meV."]}, "run_times": {"this_property": ["r²SCAN+rVV10 single point with band energies (12 atoms, 3×3×3 k-mesh, bands at 14 k-points): 9 s on 4 vCPUs (Intel Xeon).", "r²SCAN+rVV10 single point with band energies, 5 runs (12 atoms, 3×3×3 k-mesh): from 9 s (bands at 61 k-points) to 27 s (bands at 320 k-points) on 16 vCPUs, summing to 72 s.", "BoltzTraP2, band interpolation and Boltzmann transport (12 atoms, 17 bands, 422 irreducible k-points): 7 s on 4 vCPUs (AMD EPYC).", "Together these used 20 vCPU-minutes."]}}